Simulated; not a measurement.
{"formula": "KY(BH4)4", "space_group": "Cmcm", "property": "electric field gradients and quadrupole couplings", "method": {"name": "r²SCAN", "program": "dft", "known_error": "In our tests on 74 crystals, 83 quadrupole couplings of various elements lay typically 10% from the measured ones, and within 25% four times in five, though small ones can be far off."}, "notes": ["The gradients are for atoms at rest. Vzz is the tensor's principal value of largest size. A coupling is the size of eQVzz/h, for the isotope's tabulated quadrupole moment Q (Stone, IAEA, INDC(NDS)-0833, 2021). A site's number counts its element's sites in the structure's order.", "Our tests had no ²H.", "The remaining notes are on the crystal's structure and ground state.", "The gap in r²SCAN is typically 20 to 30% too narrow, by our tests."], "structure": {"cell": {"a": 8.332, "b": 12.536, "c": 9.647}, "sites": [["K", "4a", 0, 0, 0], ["Y", "4c", 0, 0.3638, 0.25], ["B", "8f", 0, 0.2552, 0.0373], ["B", "8g", 0.2403, 0.4817, 0.25], ["H", "8f", 0, 0.2055, 0.5686], ["H", "8f", 0, 0.3516, 0.013], ["H", "8g", 0.1456, 0.04, 0.25], ["H", "8g", 0.2206, 0.8868, 0.25], ["H", "16h", 0.1192, 0.2367, 0.11], ["H", "16h", 0.1561, 0.4971, 0.1473]], "relaxed_in": "r²SCAN", "starting_structure": "a calculated one from the Materials Project"}, "values": {"sites": {"K": {"Vzz_1e21_V_per_m2": 1.01, "asymmetry": 0.19, "isotope": "39K", "quadrupole_coupling_size_MHz": 1.47, "highest_NQR_line_MHz": 0.738}, "Y": {"Vzz_1e21_V_per_m2": -2.13, "asymmetry": 0.55}, "B1": {"Vzz_1e21_V_per_m2": -0.79, "asymmetry": 0.08, "Vzz_axis": "towards a neighbouring H", "isotope": "11B", "quadrupole_coupling_size_MHz": 0.771, "highest_NQR_line_MHz": 0.386}, "B2": {"Vzz_1e21_V_per_m2": -0.58, "asymmetry": 0.01, "Vzz_axis": "towards a neighbouring H", "isotope": "11B", "quadrupole_coupling_size_MHz": 0.567, "highest_NQR_line_MHz": 0.284}, "H1": {"Vzz_1e21_V_per_m2": 2.0, "asymmetry": 0.05, "isotope": "2H", "quadrupole_coupling_size_MHz": 0.138, "highest_NQR_line_MHz": 0.105}, "H2": {"Vzz_1e21_V_per_m2": 1.65, "asymmetry": 0.2, "isotope": "2H", "quadrupole_coupling_size_MHz": 0.114, "highest_NQR_line_MHz": 0.091}, "H3": {"Vzz_1e21_V_per_m2": 1.96, "asymmetry": 0.06, "isotope": "2H", "quadrupole_coupling_size_MHz": 0.135, "highest_NQR_line_MHz": 0.104}, "H4": {"Vzz_1e21_V_per_m2": 1.61, "asymmetry": 0.19, "isotope": "2H", "quadrupole_coupling_size_MHz": 0.111, "highest_NQR_line_MHz": 0.089}, "H5": {"Vzz_1e21_V_per_m2": 1.59, "asymmetry": 0.21, "isotope": "2H", "quadrupole_coupling_size_MHz": 0.11, "highest_NQR_line_MHz": 0.088}, "H6": {"Vzz_1e21_V_per_m2": 1.65, "asymmetry": 0.2, "isotope": "2H", "quadrupole_coupling_size_MHz": 0.114, "highest_NQR_line_MHz": 0.091}}}, "ground_state": {"method": "r²SCAN", "program": "dft", "energy_above_hull_meV_per_atom": 6, "magnetic_order": "none"}, "notes_on_the_results": {"notes": ["By Löwdin's projections, B1's p orbital along the axis of Vzz holds 1.04 electrons, and the two across it 0.86 each on average; B2's p orbital along the axis of Vzz holds 1.03 electrons, and the two across it 0.89 each on average. These counts move charge from anions to cations, so they compare only between sites with like neighbours, and to about 0.03 electron. In our tests an imbalance of under 0.2 electron followed the gradient poorly."]}, "run_times": {"this_property": ["r²SCAN single point with electric field gradients (44 atoms, 96 k-points): 7 s on 16 vCPUs (AMD EPYC).", "r²SCAN single point (44 atoms, 96 k-points): 11 s on 16 vCPUs (AMD EPYC).", "Together these used 4.8 vCPU-minutes."]}}